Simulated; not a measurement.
{"formula": "Cr23C6", "space_group": "Fm-3m", "property": "a calculation that gave no result", "of": {"calculation": "a slab", "settings": {"faces": 3, "most_electrons": 2100, "hybrid_electrons": 1200, "states": true, "thickness": 12, "hybrid": false}, "face": "(1 0 0)", "cut": "2 of 2"}, "method": {"name": "a slab, for the crystal as relaxed in r²SCAN", "program": "dft"}, "notes": ["Those differ slightly, which adds to the error of any difference between the runs, and can by itself fail a check.", "The remaining notes are on the crystal's structure and ground state.", "r²SCAN puts the magnetic metals Cr, Fe and Co too low in energy beside many of their compounds, so one that has been made can seem unstable, most of all where that element is among its competing phases.", "r²SCAN can give a metal moments that are too large, or that the real one lacks, and can choose the wrong order."], "caution": "The crystal's structure or ground state is in some doubt; see the notes after the results.", "structure": {"cell": {"a": 10.715}, "sites": [["Cr", "4a", 0, 0, 0], ["Cr", "8c", 0.25, 0.25, 0.25], ["Cr", "32f", 0.3824, 0.3824, 0.3824], ["Cr", "48h", 0, 0.17, 0.17], ["C", "24e", 0.2733, 0, 0]], "relaxed_in": "r²SCAN", "starting_structure": "a measured one from the Crystallography Open Database"}, "ground_state": {"method": "r²SCAN", "program": "dft", "energy_above_hull_meV_per_atom": 95, "magnetic_order": "ferrimagnetic", "kind_of_order_is_decided_in_this_method": false}, "notes_on_the_results": {"notes": ["The slab of (1 0 0) gave no values. A run needed more time or memory than it was given.", "The remaining notes are on the crystal's structure and ground state.", "The magnetic order is undecided, since most of the net moment is that of Cr spins, alone or in chains or layers, on which the other spins' couplings largely cancel, and no order was obtained that differs only in that these alternate.", "In its magnetic order, a distortion strains the crystal by up to 0.3% and shifts atoms by up to 0.07 Å, which is averaged out in the structure that is given."]}, "run_times": {"this_calculation": ["The learned potential PET-OMat, first guess at the structure, which DFT may not use (29 atoms): 15 s on 4 vCPUs (AMD EPYC).", "The learned potential PET-OMat, screening and relaxations of candidate slabs, 4 runs: from 65 s (at most 96 atoms, 1 face) to 99 s (at most 117 atoms, 1 face) on 16 vCPUs (AMD EPYC), summing to 5.6 min.", "r²SCAN relaxation in a fixed cell (58 atoms, 25 k-points, spin-polarised, cell with vacuum, 8 steps): 6.9 min on 16 vCPUs (AMD EPYC).", "r²SCAN single point (58 atoms, 64 k-points, spin-polarised, cell with vacuum): 47 min on 32 vCPUs (Intel Xeon).", "r²SCAN single point (29 atoms, 704 k-points, spin-polarised): 4.8 min on 32 vCPUs (AMD EPYC).", "r²SCAN relaxation in a fixed cell, with its SCF unconverged, 6 runs (spin-polarised, cell with vacuum): from 1.7 h (58 atoms, 25 k-points, 2 steps) to 6.1 h (87 atoms, 20 k-points) on 16 vCPUs (AMD EPYC), summing to 21 h.", "r²SCAN relaxation in a fixed cell, out of memory, 4 runs (spin-polarised, cell with vacuum): from 7 s (58 atoms, 25 k-points) to 22 s (87 atoms, 20 k-points) on 32 vCPUs (AMD EPYC), summing to 50 s.", "r²SCAN relaxation in a fixed cell, unfinished, 2 runs (87 atoms, 20 k-points, spin-polarised, cell with vacuum): 7.5 to 10 h each on 16 vCPUs (AMD EPYC).", "Together these used 649 vCPU-hours."]}}